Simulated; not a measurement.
{"formula": "VCoSi", "space_group": "P2_1/m", "property": "band gap", "method": {"name": "HSE06, without phonons or spin–orbit coupling", "program": "dft", "known_error": "In our tests HSE06 gave no result for about one crystal in 500."}, "notes": ["The remaining notes are on the crystal's structure and ground state.", "r²SCAN puts the magnetic metals Cr, Fe and Co too low in energy beside many of their compounds, so one that has been made can seem unstable, most of all where that element is among its competing phases.", "r²SCAN can give a metal moments that are too large, or that the real one lacks, and can choose the wrong order."], "values": {"band_gap_eV": null}, "structure": {"cell": {"a": 5.933, "b": 3.547, "c": 10.161, "beta": 90.34}, "sites": [["V", "2e", 0.0147, 0.25, 0.2047], ["V", "2e", 0.5259, 0.25, 0.1218], ["V", "2e", 0.6598, 0.25, 0.4207], ["Co", "2e", 0.0087, 0.25, 0.5899], ["Co", "2e", 0.1418, 0.25, 0.9596], ["Co", "2e", 0.6405, 0.25, 0.705], ["Si", "2e", 0.2356, 0.25, 0.4122], ["Si", "2e", 0.2711, 0.25, 0.7498], ["Si", "2e", 0.7642, 0.25, 0.9181]], "relaxed_in": "r²SCAN", "starting_structure": "a calculated one from the Alexandria database"}, "ground_state": {"method": "r²SCAN", "program": "dft", "energy_above_hull_meV_per_atom": 20, "band_gap_eV": 0.0, "magnetic_order": "antiferromagnetic"}, "notes_on_the_results": {"notes": ["HSE06 gave no result. The electrons settled in different states in two runs of HSE06.", "The remaining notes are on the crystal's structure and ground state.", "The crystal lies 20 meV per atom above another structure of this formula, a measured one (COD 8102916) in space group Pnma."]}, "run_times": {"this_property": ["HSE06 single point with band energies (18 atoms, 72 k-points, bands at 12 k-points, spin-polarised): 2.0 min on 16 vCPUs (AMD EPYC).", "HSE06 single point (18 atoms, 72 k-points, spin-polarised): 7.4 min on 16 vCPUs (Intel Xeon).", "HSE06 single point with band energies (18 atoms, 72 k-points, bands at 12 k-points, spin-polarised): 32 min on 16 vCPUs (AMD EPYC).", "Together these used 11 vCPU-hours."]}}